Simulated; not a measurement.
{"formula": "VPd15In4", "space_group": "P4/mmm", "property": "orbital make-up of the electronic states", "method": {"name": "r²SCAN, with Löwdin's projections of the states", "program": "our DFT code", "known_error": "In our tests on 61 crystals, our DFT code and VASP agreed within 0.05 eV on a centre and 1 point on a share nine times in ten, but another choice of orbitals often changes a share by 10 to 60% of itself, and typically moves a centre by 0.1 eV, or by 0.3 for an early metal's d and 0.7 for a metal's p."}, "notes": ["Our DFT code projects the states on free atoms' orbitals, made orthogonal by Löwdin's method, and our own script averages over energy, so counts and shares are approximate.", "A shell's centre is the mean energy of the middle 80% of its filled states, over all its element's atoms, and its marks are the means around their 10% and 90% points. Its count includes its share of the bonds, so a formally empty shell has one too.", "Energies are from the Fermi level, and states are counted down to −12 eV, or −17 for V 3d, In 5s and In 5p. A shell may have gaps between its marks, so its centre is a mean and needn't be a level. Weight in a distant band can pull a mark far out, and the centre too.", "Densities of states are of both spins, and are converged to about 5%, except beside narrow peaks and in dips. Those at the Fermi level are averaged over about 0.1 eV, so beside a steep edge they take in its tail.", "The rest of the states lies in shells that aren't named, such as most elements' outer s, or in no orbital, as between the atoms. Most metals' empty p shells aren't projected on, so their neighbours' counts and shares take in part of that weight.", "These states are calculated without spin–orbit coupling, which would split In 5p.", "The remaining notes are on the crystal's structure and ground state.", "r²SCAN can give a metal moments that are too large, or that the real one lacks, and can choose the wrong order."], "values": {"filled_shells": {"V 3d": {"electrons_per_atom": 3.6, "centre_eV": -2.16, "lower_mark_eV": -4.7, "upper_mark_eV": -0.3}, "Pd 4d": {"electrons_per_atom": 9.3, "centre_eV": -2.62, "lower_mark_eV": -4.5, "upper_mark_eV": -0.8}, "In 5s": {"electrons_per_atom": 1.1, "centre_eV": -5.92, "lower_mark_eV": -7.8, "upper_mark_eV": -0.6}, "In 5p": {"electrons_per_atom": 1.9, "centre_eV": -3.64, "lower_mark_eV": -5.7, "upper_mark_eV": -1.2}}, "states_at_the_fermi_level_per_eV_per_atom": 0.63, "mean_states_per_eV_per_atom_in_ranges_from_the_fermi_level": {"−1.5 to 0 eV": 1.25, "−0.3 to 0 eV": 0.91, "0 to 0.3 eV": 0.47, "0 to 1.5 eV": 0.41}, "shares_at_the_fermi_level_percent": {"Pd 4d": 69, "V 3d": 10, "In 5p": 5, "In 5s": 5, "the rest": 11}, "states_at_the_fermi_level_per_eV_per_atom_of_its_element": {"V 3d": 1.29, "Pd 4d": 0.58, "In 5s": 0.15, "In 5p": 0.16}}, "structure": {"cell": {"a": 3.955, "c": 20.041}, "sites": [["V", "1a", 0, 0, 0], ["Pd", "1c", 0.5, 0.5, 0], ["Pd", "2e", 0, 0.5, 0.5], ["Pd", "2h", 0.5, 0.5, 0.1937], ["Pd", "2h", 0.5, 0.5, 0.3979], ["Pd", "4i", 0, 0.5, 0.0922], ["Pd", "4i", 0, 0.5, 0.2966], ["In", "2g", 0, 0, 0.1973], ["In", "2g", 0, 0, 0.3987]], "relaxed_in": "r²SCAN", "starting_structure": "a calculated one from the Alexandria database"}, "ground_state": {"method": "r²SCAN", "program": "our DFT code", "energy_above_hull_meV_per_atom": 18, "magnetic_order": "antiferromagnetic"}, "notes_on_the_results": {"notes": ["Within 1.5 eV of the Fermi level the density of states, per eV and atom and averaged over about 0.1 eV, is highest (2.25) at the lower end of that range. Within 1.5 eV of the Fermi level it is lowest (0.29) at +0.80 eV."]}, "run_times": {"this_property": ["Our DFT code, r²SCAN single point with density of states (40 atoms, 7×7×7 k-mesh, 12×12×12 k-mesh for the density of states, spin-polarised): 6.3 min on 32 vCPUs (AMD EPYC)."]}}